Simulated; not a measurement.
{"formula": "Ta2Pd8Ga", "space_group": "Immm", "property": "optical response and colour of a metal", "method": {"name": "r²SCAN", "program": "dft", "known_error": "In our tests on 21 metals, its reflectance near 633 nm missed the measured one by 4 percentage points in the median, but by 19 to 28 in copper, TiN and AuAl₂, and in an earlier test by 38 in VN."}, "notes": ["The spectrum is that of independent particles, without local fields or spin–orbit coupling. The free electrons' damping isn't calculated, but taken as 0.1 eV. The transitions between bands are smeared by 0.1 eV, and their lifetimes, which would smooth peaks and dips, are left out.", "A reflectance is a flat surface's at normal incidence, and the colour is that of its mirror reflection in daylight. They and ε are means over polarisations. The film is free-standing and has that mean ε, and the sunlight is AM1.5G. The sphere is far smaller than the wavelength, and a value for a range is a mean over photon energy.", "The lowest plasmon is taken as the first energy at which ε₁ rises through zero with an ε₂ under 2, or under 5 if that zero is sharp. The strongest peak of energy loss can lie far higher. Over 8 eV ε₁ often grazes zero, so the plasmon can be many eV wide, and another zero could have counted. Its energy hasn't been tested against measurement."], "structure": {"cell": {"a": 4.525, "b": 5.668, "c": 13.342}, "sites": [["Ta", "4i", 0, 0, 0.1884], ["Pd", "4g", 0, 0.2423, 0], ["Pd", "4j", 0.5, 0, 0.3166], ["Pd", "8l", 0, 0.2633, 0.3607], ["Ga", "2c", 0.5, 0.5, 0]], "relaxed_in": "r²SCAN", "starting_structure": "a calculated one from the Alexandria database"}, "values": {"unscreened_plasma_energy_of_free_electrons_eV": 3.14, "least_unscreened_plasma_energy_over_polarisations_eV": 1.88, "polarisation_of_plasmon_and_onset": "along a", "lowest_plasmon_eV": 22.74, "interband_onset_eV": null, "reflectance_percent": {"450 nm": 58, "550 nm": 56, "633 nm": 55, "650 nm": 55}, "permittivity_at_633_nm": {"ε1": 14, "ε2": 30}, "interband_ε2": {"0.5 eV": 33, "0.75 eV": 26, "1 eV": 27, "1.25 eV": 29, "1.5 eV": 25, "2 eV": 30, "3 eV": 24, "5 eV": 8.4}, "colour_CIELAB": {"L*": 80, "a*": 1, "b*": -2, "C*": 2}, "sunlight_absorbed_by_an_opaque_piece_percent": 44, "daylight_through_a_10_nm_film_percent": 15, "width_of_hyperbolic_range_eV": 0.0, "absorption_of_a_small_sphere_in_water_um2_per_um3": {"400 to 700 nm": 8.6, "700 to 1350 nm": 3.7}, "mean_interband_ε2_from_800_to_2500_nm": 27}, "ground_state": {"method": "r²SCAN", "program": "dft", "energy_above_hull_meV_per_atom": 85, "magnetic_order": "none"}, "notes_on_the_results": {"notes": ["The free electrons' plasma energy is 3.14 eV (3.7 along a, 3.6 along b and 1.9 along c). The plasmon is given for light polarised along a, where the crystal conducts best. That polarisation's ε₁ first rises through zero at 0.95 eV, but with an ε₂ of 22 that is too damped to count as a plasmon. The lowest zero that is sharp, or has little loss, is the plasmon at 22.74 eV.", "Up to 8 eV, the mean ε₂ of the transitions between bands has a local peak of 30 at 2.0 eV. For light polarised along a, the ε₂ of the transitions between bands is already over 1 at 0.3 eV, the lowest energy that is looked at, so no onset is given. A clear window, in which it stays under 1 just above the plasmon, is looked for only where the plasmon lies under 5 eV.", "At 633 nm, depending on the polarisation, it reflects 53% along a, 59% along b and 54% along c, a contrast of 6 points.", "The absorption of a small sphere of it in water has no strong, clear peak between 0.5 and 5 eV, but rises to 63 μm² per μm³ by 5 eV. The sphere's plasmon needs ε₁ near −3.5 and a small ε₂.", "From 0.3 eV, the lowest energy that is looked at, to 0.95 eV, ε₁ is negative for one polarisation and positive for another, and that is the widest of several such stretches. But to count as hyperbolic it has to be larger in size than ε₂ in both, and no such range is 0.05 eV wide. Within that stretch it comes nearest at 0.59 eV, where ε is −27 + 37i along a, 6.3 + 30i along b and 25 + 34i along c."]}, "run_times": {"this_property": ["r²SCAN single point with independent-particle optics (11 atoms, 432 k-points, 196 bands, k·p interpolation between the k-points): 8.8 min on 4 vCPUs (Intel Xeon)."]}}